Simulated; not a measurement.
{"formula": "LaZr2Co9", "space_group": "R-3m", "property": "magnetic moments under pressure", "method": {"name": "r²SCAN, from cells of slightly less and more volume with the shape and atoms relaxed, at 0 K", "program": "dft", "known_error": "In our tests of r²SCAN on three strongly magnetic metals, the net moment's fall with pressure was within 12% of the measured one in two of them, but three times too small in YFe₂, and in 29 crystals whose d ln m/d ln V was 1 or more, another meta-GGA found no magnetic order in half, and typically differed by a factor of two in the rest."}, "notes": ["The remaining notes are on the crystal's structure and ground state.", "r²SCAN puts the magnetic metals Cr, Fe and Co too low in energy beside many of their compounds, so one that has been made can seem unstable, most of all where that element is among its competing phases.", "r²SCAN can give a metal moments that are too large, or that the real one lacks, and can choose the wrong order."], "caution": "Some of these results are doubtful; see the notes after them.", "values": {"log_moment_slope_with_log_volume": 1.29, "hydrostatic_bulk_modulus_GPa": 133}, "structure": {"cell": {"a": 4.996, "c": 23.624}, "sites": [["La", "3a", 0, 0, 0], ["Zr", "6c", 0, 0, 0.142], ["Co", "3b", 0, 0, 0.5], ["Co", "6c", 0, 0, 0.3284], ["Co", "18h", 0.1666, 0.8334, 0.2475]], "relaxed_in": "r²SCAN", "starting_structure": "a calculated one from the Alexandria database"}, "ground_state": {"method": "r²SCAN", "program": "dft", "energy_above_hull_meV_per_atom": 88, "magnetic_order": "ferromagnetic"}, "notes_on_the_results": {"notes": ["With 2% less and more volume (steps of 0.02 in ln V), and the shape and atoms relaxed, in the same magnetic order, the pressure changes by +2.73 and −2.57 GPa, which is a bulk modulus of 133 GPa. Each 1% of volume changes a by 0.37% and c by 0.25%.", "The integral of the spin density's size, which is 1.53 μB per atom, changes by −2.69% when squeezed and by +2.45% when stretched, so d ln m/d ln V is 1.29. The net moment changes by −0.340 and +0.274 μB per formula unit.", "Its elastic constants didn't settle whether the structure is mechanically stable, and these results are for it with its symmetry kept."]}, "run_times": {"this_property": ["r²SCAN relaxation in a fixed cell, 7 runs (12 atoms, 500 k-points, spin-polarised): from 25 s (1 step) to 44 s (4 steps) on 16 vCPUs (Intel Xeon), summing to 4.2 min."]}}